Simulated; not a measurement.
{"formula": "BaBS3", "space_group": "P1", "property": "infrared spectrum", "method": {"name": "r²SCAN+rVV10, from the harmonic vibrations at Γ and the Born charges, with the response to a field in r²SCAN", "program": "dft", "known_error": "In our tests of r²SCAN on 200 measured infrared and Raman lines of 41 crystals, half of the frequencies were within 1.6% and nine in ten within 7%, soft ones worst, but no intensity was compared with a measurement."}, "notes": ["By symmetry, the optical modes are 27A, seen in both Raman and infrared spectra.", "Only a few kinds of bond are examined in naming a mode's motion, so it may also stretch others.", "The lines are at their harmonic, transverse frequencies. Stability away from Γ wasn't calculated. Intensities are areas, averaged over directions and for a mole of the formula as it's written. A relative one has the largest as 100. Only the main shares of the kinetic energy are given.", "The remaining notes are on the crystal's structure and ground state.", "The gap in r²SCAN+rVV10 is typically 20 to 30% too narrow, by our tests."], "structure": {"cell": {"a": 4.38, "b": 6.617, "c": 9.372, "alpha": 70.56, "beta": 78.41, "gamma": 89.7}, "sites": [["Ba", "1a", 0, 0, 0], ["Ba", "1a", 0.2081, 0.6814, 0.5655], ["B", "1a", 0.2783, 0.3272, 0.232], ["B", "1a", 0.5497, 0.592, 0.8777], ["S", "1a", 0.3848, 0.5874, 0.0752], ["S", "1a", 0.42, 0.0743, 0.2376], ["S", "1a", 0.5927, 0.3672, 0.8095], ["S", "1a", 0.638, 0.8687, 0.751], ["S", "1a", 0.8134, 0.6377, 0.3421], ["S", "1a", 0.9913, 0.3358, 0.3994]], "relaxed_in": "r²SCAN+rVV10", "starting_structure": "a calculated one from the Alexandria database"}, "values": {"infrared_active_lines": 27, "strongest_line_cm-1": 951, "its_intensity_km_per_mol": 652, "total_intensity_km_per_mol": 1739, "highest_polar_longitudinal_frequency_cm-1": 980, "lines": [{"frequency_cm-1": 54, "symmetry": "A", "relative_intensity": 2, "raman_active": true, "kinetic_energy": "Ba 62%, S 37%"}, {"frequency_cm-1": 64, "symmetry": "A", "relative_intensity": 0, "raman_active": true, "kinetic_energy": "Ba 77%, S 22%"}, {"frequency_cm-1": 69, "symmetry": "A", "relative_intensity": 1, "raman_active": true, "kinetic_energy": "S 51%, Ba 46%"}, {"frequency_cm-1": 91, "symmetry": "A", "relative_intensity": 1, "raman_active": true, "kinetic_energy": "S 87%", "motion": "turns B₂S₆ groups"}, {"frequency_cm-1": 92, "symmetry": "A", "relative_intensity": 2, "raman_active": true, "kinetic_energy": "Ba 80%, S 17%"}, {"frequency_cm-1": 105, "symmetry": "A", "relative_intensity": 4, "raman_active": true, "kinetic_energy": "S 68%, Ba 30%"}, {"frequency_cm-1": 113, "symmetry": "A", "relative_intensity": 3, "raman_active": true, "kinetic_energy": "S 86%"}, {"frequency_cm-1": 117, "symmetry": "A", "relative_intensity": 13, "raman_active": true, "kinetic_energy": "S 66%, Ba 29%"}, {"frequency_cm-1": 124, "symmetry": "A", "relative_intensity": 10, "raman_active": true, "kinetic_energy": "S 53%, Ba 42%"}, {"frequency_cm-1": 138, "symmetry": "A", "relative_intensity": 3, "raman_active": true, "kinetic_energy": "S 87%", "motion": "bends B₂S₆ groups"}, {"frequency_cm-1": 140, "symmetry": "A", "relative_intensity": 8, "raman_active": true, "kinetic_energy": "S 76%, Ba 19%"}, {"frequency_cm-1": 168, "symmetry": "A", "relative_intensity": 0, "raman_active": true, "kinetic_energy": "S 95%", "motion": "bends B₂S₆ groups"}, {"frequency_cm-1": 190, "symmetry": "A", "relative_intensity": 3, "raman_active": true, "kinetic_energy": "S 90%", "motion": "bends B₂S₆ groups"}, {"frequency_cm-1": 210, "symmetry": "A", "relative_intensity": 1, "raman_active": true, "kinetic_energy": "S 94%", "motion": "bends B₂S₆ groups"}, {"frequency_cm-1": 219, "symmetry": "A", "relative_intensity": 3, "raman_active": true, "kinetic_energy": "S 94%", "motion": "bends B₂S₆ groups"}, {"frequency_cm-1": 265, "symmetry": "A", "relative_intensity": 10, "raman_active": true, "kinetic_energy": "S 93%", "motion": "bends B₂S₆ groups"}, {"frequency_cm-1": 282, "symmetry": "A", "relative_intensity": 2, "raman_active": true, "kinetic_energy": "S 91%", "motion": "bends B₂S₆ groups"}, {"frequency_cm-1": 325, "symmetry": "A", "relative_intensity": 0, "raman_active": true, "kinetic_energy": "S 91%", "motion": "bends B₂S₆ groups"}, {"frequency_cm-1": 395, "symmetry": "A", "relative_intensity": 0, "raman_active": true, "kinetic_energy": "B 73%, S 27%", "motion": "bends B₂S₆ groups"}, {"frequency_cm-1": 433, "symmetry": "A", "relative_intensity": 0, "raman_active": true, "kinetic_energy": "S 74%, B 26%", "motion": "stretches B–S symmetrically"}, {"frequency_cm-1": 464, "symmetry": "A", "relative_intensity": 0, "raman_active": true, "kinetic_energy": "B 78%, S 22%", "motion": "bends B₂S₆ groups"}, {"frequency_cm-1": 480, "symmetry": "A", "relative_intensity": 2, "raman_active": true, "kinetic_energy": "S 97%", "motion": "stretches B–S"}, {"frequency_cm-1": 498, "symmetry": "A", "relative_intensity": 3, "raman_active": true, "kinetic_energy": "S 100%", "motion": "stretches S–S"}, {"frequency_cm-1": 797, "symmetry": "A", "relative_intensity": 69, "raman_active": true, "kinetic_energy": "B 80%, S 20%", "motion": "stretches B–S antisymmetrically"}, {"frequency_cm-1": 829, "symmetry": "A", "relative_intensity": 13, "raman_active": true, "kinetic_energy": "B 86%", "motion": "stretches B–S"}, {"frequency_cm-1": 901, "symmetry": "A", "relative_intensity": 10, "raman_active": true, "kinetic_energy": "B 84%, S 16%", "motion": "stretches B–S antisymmetrically"}, {"frequency_cm-1": 951, "symmetry": "A", "relative_intensity": 100, "raman_active": true, "kinetic_energy": "B 86%", "motion": "stretches B–S"}]}, "ground_state": {"method": "r²SCAN+rVV10", "program": "dft", "energy_above_hull_meV_per_atom": 55, "magnetic_order": "none"}, "notes_on_the_results": {"notes": ["The Born charges, as means over directions and each element's atoms, are 2.71 for Ba, 1.43 for B and −1.38 for S. A line's dipole needn't follow from the mean Born charges, since their principal values run from 1.93 to 3.41 for Ba, from −0.24 to 2.62 for B and from −3.12 to 0.06 for S."]}, "run_times": {"this_property": ["r²SCAN+rVV10 finite-difference Γ-point phonons with their ground state (10 atoms, 72 k-points): 9 s on one H100 GPU.", "r²SCAN DFPT permittivity and Born charges with their ground state (10 atoms, 72 k-points, further k-points of its own for the field's response): 17 s on 16 vCPUs (AMD EPYC).", "Together these used 4.5 vCPU-minutes and 9 s of an H100."]}}